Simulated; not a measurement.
{"formula": "RbCuUS3", "space_group": "Cmcm", "property": "orbital make-up of the electronic states", "method": {"name": "r²SCAN, with Löwdin's projections of the states", "program": "our DFT code", "known_error": "In our tests on 61 crystals, our DFT code and VASP agreed within 0.05 eV on a centre and 1 point on a share nine times in ten, but another choice of orbitals often changes a share by 10 to 60% of itself, and typically moves a centre by 0.1 eV, or by 0.3 for an early metal's d and 0.7 for a metal's p."}, "notes": ["Our DFT code projects the states on free atoms' orbitals, made orthogonal by Löwdin's method, and our own script averages over energy, so counts and shares are approximate.", "A shell's centre is the mean energy of the middle 80% of its filled states, over all its element's atoms, and its marks are the means around their 10% and 90% points. Its count includes its share of the bonds, so a formally empty shell has one too.", "Energies are from the Fermi level, and states are counted down to −12 eV, or −17 for Rb 4p, U 6d and S 3p. A shell may have gaps between its marks, so its centre is a mean and needn't be a level. Weight in a distant band can pull a mark far out, and the centre too.", "In reality the 5f states of U are much changed by spin–orbit coupling and by correlation, which are left out, so their figures are only a rough guide.", "Densities of states are of both spins, and are converged to about 5%, except beside narrow peaks and in dips. Those at the Fermi level are averaged over about 0.1 eV, so beside a steep edge they take in its tail.", "The empty d shell of Rb isn't projected on, though those of Ca, Sr and Ba are. So the other atoms' figures take in part of that weight, and can read up to about a fifth higher than they would beside one of those three.", "The rest of the states lies in shells that aren't named, such as most elements' outer s, or in no orbital, as between the atoms. Most metals' empty p shells aren't projected on, so their neighbours' counts and shares take in part of that weight.", "The d shell of U is wide enough to take in part of the neighbours' states, so its weight in the filled states and at the Fermi level can be too high.", "These states are calculated without spin–orbit coupling, which would split Rb 4p.", "The remaining notes are on the crystal's structure and ground state.", "A partly filled 5f shell has several states in r²SCAN, and a calculation can end in one that is up to 0.1 eV per atom above the lowest, with another gap and another ranking of the magnetic orders.", "The ground state's moments on uranium are the spins alone, without the orbital moments that spin–orbit coupling brings. The real moments on uranium, and their order, may be quite different, or they may vanish.", "r²SCAN puts the filled 5f levels of uranium too high and the empty ones too low, which can close a gap, and then makes its magnetic order unreliable.", "r²SCAN can give a metal moments that are too large, or that the real one lacks, and can choose the wrong order."], "caution": "The crystal's structure or ground state is in some doubt; see the notes after the results.", "values": {"filled_shells": {"Rb 4p": {"electrons_per_atom": 6.0, "centre_eV": -11.76, "lower_mark_eV": -12.0, "upper_mark_eV": -11.7}, "Cu 3d": {"electrons_per_atom": 9.7, "centre_eV": -2.81, "lower_mark_eV": -4.4, "upper_mark_eV": -1.6}, "U 6d": {"electrons_per_atom": 2.5, "centre_eV": null, "lower_mark_eV": null, "upper_mark_eV": -2.2}, "U 5f": {"electrons_per_atom": 2.9, "centre_eV": -1.11, "lower_mark_eV": -3.4, "upper_mark_eV": -0.2}, "S 3p": {"electrons_per_atom": 4.7, "centre_eV": -3.67, "lower_mark_eV": -5.2, "upper_mark_eV": -1.8}}, "states_at_the_fermi_level_per_eV_per_atom": 0.29, "mean_states_per_eV_per_atom_in_ranges_from_the_fermi_level": {"−1.5 to 0 eV": 0.36, "−0.3 to 0 eV": 0.3, "0 to 0.3 eV": 0.22, "0 to 1.5 eV": 0.65}, "shares_at_the_fermi_level_percent": {"U 5f": 79, "S 3p": 10, "U 6d": 5, "Cu 3d": 2, "the rest": 4}, "states_at_the_fermi_level_per_eV_per_atom_of_its_element": {"Cu 3d": 0.032, "U 6d": 0.09, "U 5f": 1.37, "S 3p": 0.055}}, "structure": {"cell": {"a": 4.007, "b": 14.546, "c": 10.361}, "sites": [["Rb", "4c", 0, 0.2584, 0.25], ["Cu", "4c", 0, 0.5347, 0.25], ["U", "4a", 0, 0, 0], ["S", "4c", 0, 0.9442, 0.25], ["S", "8f", 0, 0.3817, 0.5623]], "relaxed_in": "r²SCAN", "starting_structure": "a measured one from the Crystallography Open Database"}, "ground_state": {"method": "r²SCAN", "program": "our DFT code", "energy_above_hull_meV_per_atom": null, "magnetic_order": "ferromagnetic", "kind_of_order_is_decided_in_this_method": false}, "notes_on_the_results": {"notes": ["Part of U 6d lies far down, among the s bands, which pull its lower mark down to −13.5 eV, and can pull its centre too, which comes out at −5.46 eV, so neither is given as a value.", "Within 1.5 eV of the Fermi level the density of states, per eV and atom and averaged over about 0.1 eV, is highest (2.09) at the upper end of that range. Unaveraged, it is under 0.002, as in a gap or a very light band, from about −1.18 to −0.88 eV.", "The remaining notes are on the crystal's structure and ground state.", "The magnetic order is undecided, since the lowest states are too close to rank with confidence.", "The f electrons can settle in several states here, and a plain start needn't reach the lowest. So after a first relaxation and search of the magnetic orders, our DFT code searched for it, on coarse settings and with no symmetry imposed. The r²SCAN structure and order were then found again, starting from that search's orbitals. A lower state may still exist, as in a larger cell. The crystal isn't compared with competing phases, since their orbitals weren't searched in that way. The ground state wasn't run with spin–orbit coupling."]}, "run_times": {"this_property": ["Our DFT code, r²SCAN single point with density of states (12 atoms, 324 k-points, 2,023-point k-mesh for the density of states, spin-polarised): 2.2 min on 16 vCPUs (Intel Xeon)."]}}